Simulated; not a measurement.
{"formula": "Pd5Ge", "space_group": "C2/m", "property": "surface energy and work function", "of": {"face": "(0 0 1)", "termination": "half a plane of Pd, with Pd at 1.23 Å beneath it as cut"}, "method": {"name": "r²SCAN on a slab", "program": "dft", "known_error": "In our r²SCAN tests, work functions were 0.2 eV too low on average and up to 0.7 (37 faces of 16 crystals), and five elements' mean surface energies within 21% of measurement; compounds' are untested."}, "notes": ["The surface stress is rough: in our test on one face of a metal, it went from 0.8 to 1.9 N/m with the mesh and the thickness.", "The cut leaves half of one plane on each side, and a face that ends in a whole plane can have very different values.", "The cut breaks 37.4 Pd–Pd (2.80 to 2.90 Å) and 9.3 Pd–Ge (2.48 Å) bonds per nm², besides 4.7 Pd–Ge (3.16 Å) contacts, for the two new faces together.", "The slab is bare and stoichiometric. A learned potential (PET-OMat) chose its cut and starting positions, from which r²SCAN relaxed it. A reconstruction may have been missed, and no other thickness was tried."], "values": {"surface_energy_J_per_m2": 1.57, "work_function_eV": 4.49, "tensile_surface_stress_averaged_over_directions_N_per_m": 1.2, "outer_atoms_move_out_from_slab_middle_A": {"Pd": -0.17}}, "structure": {"cell": {"a": 5.536, "b": 7.731, "c": 8.464, "beta": 98.1}, "sites": [["Pd", "4g", 0, 0.1876, 0], ["Pd", "4i", 0.2553, 0, 0.506], ["Pd", "4i", 0.345, 0, 0.8528], ["Pd", "8j", 0.035, 0.2415, 0.6737], ["Ge", "4i", 0.2269, 0, 0.2073]], "relaxed_in": "r²SCAN", "starting_structure": "a calculated one from the Materials Project", "slab": {"atoms": 48, "thickness_A": 16.8, "surface_cell": {"a": 5.54, "b": 7.73, "gamma": 90.0}}}, "ground_state": {"method": "r²SCAN", "program": "dft", "energy_above_hull_meV_per_atom": 0, "magnetic_order": "none"}, "notes_on_the_results": {"notes": ["Another cut of this face gives 1.51 J/m², as the mean of its two sides."]}, "run_times": {"this_property": ["The learned potential PET-OMat, first guess at the structure, which DFT may not use (12 atoms): 15 s on 4 vCPUs (AMD EPYC).", "The learned potential PET-OMat, screening and relaxations of candidate slabs, 3 runs (at most 112 atoms): from 36 s (1 face) to 3.4 min (15 faces) on 16 vCPUs (AMD EPYC), summing to 5.2 min.", "r²SCAN relaxation in a fixed cell, 3 runs (cell with vacuum): from 51 s (36 atoms, 40 k-points, 4 steps) to 1.9 min (60 atoms, 21 k-points, 4 steps) on 16 vCPUs (Intel Xeon), summing to 4.1 min.", "r²SCAN relaxation in a fixed cell (24 atoms, 64 k-points, cell with vacuum, 4 steps): 2.7 min on 4 vCPUs (Intel Xeon 6975P-C).", "r²SCAN relaxation in a fixed cell (36 atoms, 40 k-points, cell with vacuum, 4 steps): 5 s on one H100 GPU.", "r²SCAN single point, 5 runs: from 40 s (12 atoms, 1,152 k-points) to 2.7 min (60 atoms, 40 k-points, cell with vacuum) on 16 vCPUs (Intel Xeon), summing to 7.9 min.", "r²SCAN single point, 3 runs: from 2.1 min (12 atoms, 1,260 k-points) to 4.5 min (24 atoms, 144 k-points, cell with vacuum) on 4 vCPUs, summing to 10 min.", "r²SCAN single point (36 atoms, 84 k-points, cell with vacuum): 5 s on one H100 GPU.", "Together these used 5.4 vCPU-hours and 11 s of an H100.", "These runs were for 5 cuts of its faces together."]}}